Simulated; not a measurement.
{"title": "On CuCl₂(001), one Cu atom takes 1 acac in exchange for the surface's halide", "sort": "ligand exchange", "process": "A model of a step in thermal atomic layer etching. Materials and reagents are varied systematically, so this pair needn't be a known or workable etch.", "surface": "CuCl₂(001). The reacting atom is one of the top Cu atoms, chosen for its low coordination. It starts with 4 Cl as neighbours, of which no Cl is terminal.", "notation": "Each energy is that of its equation's right side less the left, so it's negative where energy is released. What isn't in square brackets is a gas. acac is acetylacetonate.", "series": [{"series": "On chlorides, heavier halides and chlorinated surfaces, a metal atom takes 1 acac in exchange for the surface's halide", "what_changes": "the surface", "here": "CuCl₂(001)"}, {"series": "On CuCl₂(001), one Cu atom takes 1 of an anionic ligand in exchange for the surface's halide", "what_changes": "the ligand", "here": "acac"}, {"series": "On CuCl₂(001), one Cu atom takes one acac after another", "what_changes": "their number", "here": 1}], "method": {"slab": "The slab was cut from the crystal, at r²SCAN+rVV10's lattice, as a stoichiometric and nonpolar one whose ending the learned potential PET-MAD chose. Both its sides were relaxed in r²SCAN+rVV10 before its lowest atoms were held. Its ions start in high spin, all parallel. The searches for lower electronic states keep that order, and no Hubbard U is used. For this record DFT relaxed all but the 30 held atoms of the slab's 90 (Cu₃₀Cl₆₀), in a periodic cell of 13.04 by 13.04 Å at 101° (1.67 nm²) that is 27.5 Å high.", "dft": "Plane-wave PAW DFT in our DFT code, with a cutoff of 570 eV (around which the plane waves fade out), the Γ point alone, Gaussian smearing of 0.02 eV and a dipole correction. Each gas is one molecule in a box, at the same cutoff. Structures were converged on r²SCAN+rVV10's own forces, to 0.03 eV/Å unless a doubt says otherwise, by our optimiser, in which a learned potential only chooses the next point. Each energy is then a single point with a search for lower electronic states, magnetic ones included. The values in HSE06-D3(BJ), rev-vdW-DF2 and RPBE are such single points on r²SCAN+rVV10's structures, and not those methods' own minima or saddles. RPBE has no dispersion term, so can put a state that dispersion binds, as it does a large adsorbed molecule, far too high. VASP 6.6.1 repeated r²SCAN+rVV10's single points, with its own PAW datasets and a cutoff of 600 eV.", "search": "Each changed surface was searched with the potential PET-MAD-S 1.6, learned from r²SCAN without spin, with D3(BJ) added, in 144 to 480 relaxations from random starts, short hot dynamics, ligands placed anew and hops of anions. The lowest forms were then annealed and ranked again by a second learned potential, for further starts. Only forms in which every ligand is whole and bonded to the reacting atom, and no other metal atom has moved by over 1.6 Å, were counted. Those counts include a deeper search, from new starts and with more moves of anions, for the surface without its Cu atom and 2 Cl. The vacancy was also searched without the limit on moves, which gained 0.1 eV at most. Molecules' shapes and spins were searched with the learned potential OrbMol-v2. DFT relaxed the lowest one or few of each, and its own lowest is given. A lower form may exist.", "crystal": "The bulk crystal is CuCl₂ in the space group C2/m, relaxed in r²SCAN+rVV10, with a 7×7×4 mesh of k-points. It starts as a ferromagnet, and its largest moment in μB ends at 0.7 in HSE06-D3(BJ), 0.5 in RPBE, 0.5 in rev-vdW-DF2 and 0.6 in r²SCAN+rVV10."}, "known_errors": ["This sort missed our check against the temperatures at which chlorosilanes and TiCl₄ begin to etch fluoride powders, which tests only an order. Over 17 cases, the energy of an atom's whole removal from one flat face in r²SCAN+rVV10 put 28 of 38 like pairs (74%) in the measured order, where the mark was 75% and chance gives 50%. Those cases rest on seven slabs, and no other ligand or sort of surface was tested.", "A search with twice the effort and another seed led DFT to a form of one of the changed surfaces over 0.1 eV lower in 11 of 46 repeated cases (by up to 1.33 eV). Those repeats were made without any deeper search. On halides, slabs with 1.5 to 2.1 times the atoms changed 12 cases' energies by 0.076 eV on average (2.1% of their mean size), and by at most 0.22. VASP, on the same structures and where it found the same total moments, changed 26 cases' energies by 0.035 eV on average (1.3% of their mean size), and by at most 0.18. A finer k-mesh changed 24 cases' energies by 0.007 eV on average (0.2% of their mean size), and by at most 0.08.", "With two or more ligands on the atom, one search alone can miss a far lower form. ", "Molecules and crystals passed our check of the changes between like cases, against measured or tabulated enthalpies, which include the vibrations that these energies lack. r²SCAN+rVV10's mean errors, with their shares of the enthalpies' mean size, were 0.17 eV (5%) for 19 sublimations of halides, 0.10 eV (9%) for 13 gaseous dimers and adducts, 0.31 eV (33%) for 9 gas reactions that each exchange two to four F for Cl (half of it from InF₃ alone) and 0.33 eV (35%) for 4 reactions that form gaseous acetylacetonates. In the first two groups its values mostly lie above the enthalpies. On r²SCAN+rVV10's structures the four shares were 4, 8, 50 and 52% in HSE06-D3(BJ); 11, 10, 39 and 46% in rev-vdW-DF2; 43, 42, 41 and 53% in RPBE; 4, 5, 35 and 24% in ωB97M-V.", "Energies are electronic ones, extrapolated to no smearing, with no zero-point, thermal or entropy terms and no spin–orbit coupling. They hold for this slab and coverage, and the slab's size wasn't varied for this case.", "These are differences between minima. No barrier was calculated, nor any decomposition of the ligands, and each gas is the one written molecule, though some would condense or form larger ones."], "values": [{"quantity": "energy to take up the last ligand from its acid", "definition": "[the starting surface] + Hacac → [the surface with 1 acac on its Cu atom and 1 Cl fewer] + HCl", "eV": {"r²SCAN+rVV10": 1.13, "HSE06-D3(BJ)": 1.26, "rev-vdW-DF2": 1.08, "RPBE": 1.2, "r²SCAN+rVV10 in VASP": 1.11}, "agreement": "The 3 methods with dispersion agree on the sign, and span 0.18 eV, or 16% of r²SCAN+rVV10's value. RPBE, without dispersion, has the same sign as r²SCAN+rVV10."}, {"quantity": "energy for the atom to leave with its ligands", "definition": "[the surface with 1 acac on its Cu atom and 1 Cl fewer] → [the surface without its Cu atom and 2 Cl] + CuCl(acac)", "eV": {"r²SCAN+rVV10": 1.96, "HSE06-D3(BJ)": 2.01, "rev-vdW-DF2": 1.46, "RPBE": -0.07, "r²SCAN+rVV10 in VASP": 1.89}, "agreement": "The 3 methods with dispersion agree on the sign, and span 0.55 eV, or 28% of r²SCAN+rVV10's value. RPBE, without dispersion, has the opposite sign to r²SCAN+rVV10."}, {"quantity": "energy for the atom to leave as its plain halide", "definition": "[the starting surface] → [the surface without its Cu atom and 2 Cl] + CuCl₂", "eV": {"r²SCAN+rVV10": 3.57, "HSE06-D3(BJ)": 3.71, "rev-vdW-DF2": 2.79, "RPBE": 1.26, "r²SCAN+rVV10 in VASP": 3.48}, "agreement": "The 3 methods with dispersion agree on the sign, and span 0.92 eV, or 26% of r²SCAN+rVV10's value. RPBE, without dispersion, has the same sign as r²SCAN+rVV10."}, {"quantity": "energy of the whole removal from this site", "definition": "[the starting surface] + Hacac → [the surface without its Cu atom and 2 Cl] + CuCl(acac) + HCl", "eV": {"r²SCAN+rVV10": 3.09, "HSE06-D3(BJ)": 3.27, "rev-vdW-DF2": 2.53, "RPBE": 1.13, "r²SCAN+rVV10 in VASP": 3.0}, "agreement": "The 3 methods with dispersion agree on the sign, and span 0.74 eV, or 24% of r²SCAN+rVV10's value. RPBE, without dispersion, has the same sign as r²SCAN+rVV10."}, {"quantity": "energy of the whole removal from the bulk crystal", "definition": "[one Cu atom's share of the bulk crystal] + Hacac → CuCl(acac) + HCl", "eV": {"r²SCAN+rVV10": 1.53, "HSE06-D3(BJ)": 1.67, "rev-vdW-DF2": 1.31, "RPBE": 0.4}, "agreement": "The 3 methods with dispersion agree on the sign, and span 0.36 eV, or 24% of r²SCAN+rVV10's value. RPBE, without dispersion, has the same sign as r²SCAN+rVV10."}], "notes": ["In 4 of the slabs the program warned of a lower magnetic state than the order that is kept.", "In RPBE and rev-vdW-DF2 a slab has next to no gap where r²SCAN+rVV10 gives it one, so those values are less sure.", "HSE06-D3(BJ)'s values are less sure, since the program warned of the surface without its Cu atom and 2 Cl (lower energy magnetic state).", "rev-vdW-DF2's values are less sure, since the program warned of the starting surface, the surface with 1 acac on its Cu atom and 1 Cl fewer, the surface without its Cu atom and 2 Cl and CuCl₂ (lower energy magnetic state, fractionally occupied shell).", "RPBE's values are less sure, since the program warned of the starting surface, the surface with 1 acac on its Cu atom and 1 Cl fewer, the surface without its Cu atom and 2 Cl and CuCl₂ (lower energy magnetic state, changed orbitals).", "VASP ended with another total moment in the surface with 1 acac on its Cu atom and 1 Cl fewer (28 μB, against 30) and the surface without its Cu atom and 2 Cl (25 μB, against 29). Values that need such a state don't compare the two codes in one electronic state."], "states": {"about": "All of these are r²SCAN+rVV10's, unless a key names another method. An atom's number is its place in the cell, and a bonded neighbour is any atom within about 1.3 times the sum of the covalent radii. Atoms' moments are Hirshfeld's. A slab's gap and edges are those of the whole thin slab at its k-points, surface states and underside included, so they aren't the material's own. Where a molecule has no bound empty level, its LUMO is a state of its box. The dipole is the whole cell's, and is positive where its positive end is on top. Numbers differ from state to state. Positions are those of the reacting atom, its ligands and their bonded neighbours, or of the atoms around a vacancy, with the vacuum along +z.", "each": [{"state": "the starting surface", "formula": "Cu₃₀Cl₆₀", "bonded_neighbours_Å": {"Cu22": "Cl46 2.28, Cl54 2.28, Cl73 2.28, Cl81 2.28"}, "bonds_that_tie_it_to_the_surface_Å": {"Cu22": [2.28, 2.28, 2.28, 2.28]}, "bader_charges_e": {"Cu22": 1.01}, "moments_muB": {"cell": 30.0, "Cu22": 0.58, "sizes on the other Cu": "0.58 to 0.58"}, "gap_eV": {"r²SCAN+rVV10": 0.87, "HSE06-D3(BJ)": 2.53}, "band_edges_from_the_vacuum_eV": {"r²SCAN+rVV10": {"highest_filled": -7.12, "lowest_empty": -6.25}, "HSE06-D3(BJ)": {"highest_filled": -7.99, "lowest_empty": -5.46}}, "dipole_e_Å": 0.0, "positions_Å": "Cu22 5.84 7.99 13.11; Cl46 7.50 8.77 11.75; Cl54 5.40 6.21 11.75; Cl73 6.27 9.77 14.47; Cl81 4.18 7.21 14.47"}, {"state": "the surface with 1 acac on its Cu atom and 1 Cl fewer", "formula": "Cu₃₀C₅H₇O₂Cl₅₉", "other_starts_relaxed_by_dft_lie_higher_by_eV": [0.03, 0.28, 0.28], "bonded_neighbours_Å": {"Cu22": "O96 1.89, O90 2.00, Cl80 2.26, Cl72 2.31"}, "bonds_that_tie_it_to_the_surface_Å": {"Cu22": [2.26, 2.31]}, "ligands'_bonds_to_metal_atoms_Å": ["acac: O90–Cu22 2.00, O90–Cu25 2.05, O96–Cu22 1.89"], "rise_from_its_starting_place_Å": 1.74, "bader_charges_e": {"Cu22": 1.12, "O90": -1.19, "O96": -1.16, "sum over the ligands": -0.49}, "moments_muB": {"cell": 30.0, "Cu22": 0.62, "sizes on the other Cu": "0.57 to 0.60"}, "gap_eV": {"r²SCAN+rVV10": 0.6, "HSE06-D3(BJ)": 2.29}, "band_edges_from_the_vacuum_eV": {"r²SCAN+rVV10": {"highest_filled": -5.85, "lowest_empty": -5.25}, "HSE06-D3(BJ)": {"highest_filled": -6.71, "lowest_empty": -4.42}}, "dipole_e_Å": 1.18, "positions_Å": "Cu22 5.72 7.58 14.85; Cu25 3.83 5.23 13.96; Cl72 6.12 9.77 14.26; Cl80 5.08 6.72 12.86; O90 4.52 6.18 15.63; C91 4.64 5.73 16.84; C92 3.81 4.56 17.25; C93 5.49 6.30 17.79; C94 6.29 7.43 17.61; C95 7.12 7.94 18.75; O96 6.40 8.10 16.54; H97 3.86 3.76 16.52; H98 2.76 4.87 17.32; H99 4.13 4.19 18.22; H100 5.49 5.84 18.76; H101 6.96 9.01 18.86; H102 8.18 7.80 18.49; H103 6.90 7.43 19.68"}, {"state": "Hacac", "formula": "C₅H₈O₂", "bonded_neighbours_Å": {"H1": "O8 1.03"}, "bader_charges_e": {"H1": 0.65, "O8": -1.2}}, {"state": "HCl", "formula": "HCl", "bonded_neighbours_Å": {"H1": "Cl2 1.28"}, "bader_charges_e": {"H1": 0.29, "Cl2": -0.29}}, {"state": "the surface without its Cu atom and 2 Cl", "formula": "Cu₂₉Cl₅₈", "other_starts_relaxed_by_dft_lie_higher_by_eV": [0.18, 0.59], "bonded_neighbours_Å": {"Cl53": "Cu24 2.13, Cu10 2.65", "Cl45": "Cu18 2.13, Cu6 2.65", "Cu24": "Cl53 2.13, Cl84 2.23, Cl61 2.26, Cl81 2.55", "Cu18": "Cl45 2.13, Cl69 2.23, Cl39 2.26, Cl70 2.55", "Cu10": "Cl54 2.27, Cl51 2.28, Cl62 2.29, Cl59 2.32, Cl53 2.65", "Cu6": "Cl54 2.27, Cl51 2.28, Cl46 2.29, Cl43 2.32, Cl45 2.65"}, "moments_muB": {"cell": 29.0, "sizes on the other Cu": "0.57 to 0.59"}, "gap_eV": {"r²SCAN+rVV10": 0.5, "HSE06-D3(BJ)": 2.05}, "dipole_e_Å": 0.07, "positions_Å": "Cu6 9.26 7.32 13.03; Cu10 7.19 4.78 13.03; Cu18 7.91 10.75 12.78; Cu24 3.55 5.42 12.78; Cl45 7.45 8.87 11.88; Cl53 5.30 6.25 11.88"}, {"state": "CuCl(acac)", "formula": "CuC₅H₇O₂Cl", "bonded_neighbours_Å": {"Cu1": "O3 1.86, O9 1.86, Cl2 2.08"}, "bader_charges_e": {"Cu1": 1.07, "Cl2": -0.58, "O3": -1.16, "O9": -1.16}, "moments_muB": {"molecule": 1.0, "Cu1": 0.58, "Cl2": 0.14, "O3": 0.12, "O9": 0.12}, "homo_lumo_gap_eV": {"r²SCAN+rVV10": 1.51, "HSE06-D3(BJ)": 3.12}, "positions_Å": "Cu1 7.95 10.46 7.85; Cl2 6.57 11.94 7.41; O3 7.78 8.83 8.72; C4 8.74 8.01 8.93; C5 8.35 6.76 9.66; C6 10.06 8.21 8.53; C7 10.51 9.34 7.84; C8 11.95 9.47 7.45; O9 9.77 10.33 7.50; H10 9.19 6.09 9.81; H11 7.57 6.24 9.09; H12 7.92 7.03 10.62; H13 10.78 7.44 8.76; H14 12.53 8.61 7.76; H15 12.36 10.37 7.89; H16 12.01 9.59 6.37"}, {"state": "CuCl₂", "formula": "CuCl₂", "bonded_neighbours_Å": {"Cu1": "Cl2 2.03, Cl3 2.03"}, "bader_charges_e": {"Cu1": 0.87, "Cl3": -0.43}, "moments_muB": {"molecule": 1.0, "Cu1": 0.49, "Cl2": 0.26, "Cl3": 0.26}}]}, "run_times": ["r²SCAN+rVV10 relaxation in our DFT code, with the learned potential PET-MAD choosing the steps, 12 runs (87 to 103 atoms): 189 to 673 s each on 16 vCPUs (AMD EPYC).", "r²SCAN+rVV10 single point in our DFT code, with a search for lower electronic states, 12 runs (87 to 103 atoms): 120 to 237 s each on 16 vCPUs (AMD EPYC).", "search for low forms with the learned potential PET-MAD and D3(BJ), 5 runs (87 to 103 atoms): 1,034 to 1,837 s each on 16 vCPUs (AMD EPYC, Intel Xeon).", "search for low forms with the learned potential PET-MAD and D3(BJ) (90 atoms): 885 s on 32 vCPUs (Intel Xeon).", "rev-vdW-DF2 single point in our DFT code, with a search for lower electronic states, 4 runs (87 to 103 atoms): 92 to 169 s each on 16 vCPUs (AMD EPYC).", "RPBE single point in our DFT code, with a search for lower electronic states, 4 runs (87 to 103 atoms): 75 to 100 s each on 16 vCPUs (AMD EPYC).", "HSE06-D3(BJ) single point in our DFT code, with a search for lower electronic states, 4 runs (87 to 103 atoms): 19 to 29 s each on one H200.", "anneals by molecular dynamics, and relaxations with a learned potential, and not DFT, 3 runs (87 to 103 atoms): 73 to 106 s each on one shared H100.", "search for a molecule's low forms with the learned potential OrbMol-v2, 4 runs (2 to 16 atoms): 9 to 114 s each on 8 vCPUs (AMD EPYC).", "r²SCAN+rVV10 relaxation of a molecule in our DFT code, with the learned potential OrbMol-v2 choosing the steps, 4 runs (2 to 16 atoms): 13 to 153 s each on 16 vCPUs (AMD EPYC).", "r²SCAN+rVV10 single point of a molecule in our DFT code, with a search for lower electronic states, 3 runs (2 to 15 atoms): 37 to 78 s each on 8 vCPUs (AMD EPYC).", "rev-vdW-DF2 single point of a molecule in our DFT code, with a search for lower electronic states, 3 runs (2 to 15 atoms): 21 to 66 s each on 8 vCPUs (AMD EPYC).", "RPBE single point of a molecule in our DFT code, with a search for lower electronic states, 3 runs (2 to 15 atoms): 9 to 74 s each on 8 vCPUs (AMD EPYC).", "HSE06-D3(BJ) single point of a molecule in our DFT code, with a search for lower electronic states, 3 runs (3 to 16 atoms): 13 to 18 s each on one H200.", "ωB97M-V single point of a molecule in our DFT code, with a search for lower electronic states, 3 runs (3 to 16 atoms): 19 to 24 s each on one H200.", "HSE06-D3(BJ) single point of a molecule in our DFT code, with a search for lower electronic states (2 atoms): 17 s on 8 vCPUs (AMD EPYC).", "ωB97M-V single point of a molecule in our DFT code, with a search for lower electronic states (2 atoms): 60 s on 8 vCPUs (AMD EPYC).", "r²SCAN+rVV10 single point of a molecule in our DFT code, with a search for lower electronic states (16 atoms): 78 s on 16 vCPUs (AMD EPYC).", "rev-vdW-DF2 single point of a molecule in our DFT code, with a search for lower electronic states (16 atoms): 41 s on 16 vCPUs (AMD EPYC).", "RPBE single point of a molecule in our DFT code, with a search for lower electronic states (16 atoms): 24 s on 16 vCPUs (AMD EPYC).", "r²SCAN+rVV10 single point of the bulk crystal in our DFT code, with a search for lower electronic states (3 atoms): 8 s on 16 vCPUs (AMD EPYC).", "rev-vdW-DF2 single point of the bulk crystal in our DFT code, with a search for lower electronic states (3 atoms): 7 s on 16 vCPUs (AMD EPYC).", "RPBE single point of the bulk crystal in our DFT code, with a search for lower electronic states (3 atoms): 7 s on 16 vCPUs (AMD EPYC).", "HSE06-D3(BJ) single point of the bulk crystal in our DFT code, with a search for lower electronic states (3 atoms): 12 s on one H100."]}